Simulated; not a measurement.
{"formula": "Bi2MgF12", "space_group": "P-1", "property": "Seebeck coefficient against doping and temperature", "of": {"carriers": "electrons"}, "method": {"name": "Boltzmann equation at a constant relaxation time, on HSE06's bands with spin–orbit coupling", "program": "The DFT code and BoltzTraP2 26.3.1", "known_error": "In our only tests with gaps over 1 eV in r²SCAN, on three oxides and TiCoSb, whose gaps reach 2.2 eV, it fell short of all 14 measured coefficients, typically by a third. Our tests had bands that were fitted to HSE06's levels at fewer k-points. Our checks add no k-points between the lines that a note describes, so a value can occasionally be off by several times what they show, above all where many bands cross near an edge, as in a supercell."}, "notes": ["Each mass is that of one parabolic band with as many electrons and the same conductivity or Seebeck coefficient.", "The values without an axis are for grains of all orientations side by side. In so low a symmetry the axes are the conductivity's principal ones, which are found anew at each doping and temperature.", "While one sign of carrier conducts, the coefficient depends on how the relaxation time changes with energy, and not on its length. The second set of values has scattering in proportion to the density of states, which in doped crystals missed measurements by more, nearly always falling short, and sometimes had the wrong sign.", "The highest power factor is sought among the dopings of 10¹⁷ to 10²¹ per cm³ that give the coefficient the carriers' own sign, and leave the Fermi level within 0.5 eV of the gap.", "Doping only moves the Fermi level in the static crystal's bands, which is crude at 10²¹ per cm³. Phonon drag and polarons are left out, and whether the crystal can be so doped or so heated isn't calculated.", "The remaining notes are on the crystal's structure and ground state.", "The gap of a halide in r²SCAN+rVV10 is typically 25 to 35% too narrow, by our tests."], "caution": "The crystal's structure or ground state is in some doubt; see the notes after the results.", "structure": {"cell": {"a": 4.993, "b": 5.431, "c": 8.578, "alpha": 74.06, "beta": 89.55, "gamma": 63.44}, "sites": [["Bi", "2i", 0.2657, 0.5171, 0.7271], ["Mg", "1a", 0, 0, 0], ["F", "2i", -0.0012, 0.7433, 0.8737], ["F", "2i", 0.0507, 0.2481, 0.4617], ["F", "2i", 0.0633, 0.2571, 0.8044], ["F", "2i", 0.4433, 0.7539, 0.0599], ["F", "2i", 0.4455, 0.7507, 0.3805], ["F", "2i", 0.4688, 0.759, 0.7126]], "relaxed_in": "r²SCAN+rVV10", "starting_structure": "a guess, made by putting other elements into another crystal's structure, and relaxing or resizing it with learned potentials"}, "values": {"net_doping_per_cm3": [1e+18, 1e+19, 1e+20, 1e+21], "seebeck_coefficient_microvolt_per_K": {"300 K": [-486, -291, -119, -30], "600 K": [-578, -381, -193, -57], "900 K": [-632, -434, -242, -83]}, "seebeck_coefficient_with_scattering_by_density_of_states_microvolt_per_K": {"300 K": [-437, -244, -80, -6], "600 K": [-524, -327, -142, -14], "900 K": [-574, -376, -185, -27]}, "seebeck_coefficient_by_axis_microvolt_per_K": {"best conducting": {"300 K": [-486, -291, -119, -31], "600 K": [-579, -382, -194, -61], "900 K": [-634, -437, -244, -88]}, "second": {"300 K": [-486, -291, -119, -29], "600 K": [-578, -381, -193, -54], "900 K": [-631, -433, -240, -81]}, "third": {"300 K": [-486, -290, -118, -30], "600 K": [-578, -380, -192, -56], "900 K": [-632, -434, -241, -79]}}, "conductivity_over_relaxation_time_1e18_per_ohm_m_s": {"300 K": [0.028, 0.28, 2.7, 20], "600 K": [0.026, 0.26, 2.5, 19], "900 K": [0.024, 0.24, 2.3, 17]}, "conductivity_over_relaxation_time_by_axis_1e18_per_ohm_m_s": {"best conducting": {"300 K": [0.03, 0.3, 2.9, 22], "600 K": [0.028, 0.28, 2.7, 21], "900 K": [0.026, 0.25, 2.5, 19]}, "second": {"300 K": [0.028, 0.28, 2.7, 20], "600 K": [0.026, 0.26, 2.5, 19], "900 K": [0.024, 0.23, 2.3, 17]}, "third": {"300 K": [0.027, 0.27, 2.5, 18], "600 K": [0.024, 0.24, 2.4, 17], "900 K": [0.022, 0.22, 2.1, 16]}}, "fermi_level_above_the_conduction_band_bottom_eV": {"300 K": [-0.08, -0.02, 0.07, 0.32], "600 K": [-0.22, -0.1, 0.04, 0.31], "900 K": [-0.38, -0.2, -0.01, 0.29]}, "conductivity_mass_in_electron_masses": {"300 K": [0.99, 1.0, 1.0, 1.4], "600 K": [1.1, 1.1, 1.1, 1.5], "900 K": [1.2, 1.2, 1.2, 1.6]}, "seebeck_mass_in_electron_masses": {"300 K": [0.94, 0.95, 0.96, 1.0], "600 K": [0.96, 0.97, 0.98, 0.97], "900 K": [0.98, 0.98, 0.98, 0.96]}, "highest_power_factor_over_relaxation_time_1e10_W_per_m_K2_s": {"300 K": 3.9, "600 K": 10, "900 K": 16}, "doping_at_that_power_factor_per_cm3": {"300 K": 8e+19, "600 K": 2e+20, "900 K": 3e+20}, "seebeck_coefficient_at_that_power_factor_microvolt_per_K": {"300 K": -136, "600 K": -144, "900 K": -155}, "gap_of_these_bands_eV": 4.63}, "ground_state": {"method": "r²SCAN+rVV10", "program": "dft", "energy_above_hull_meV_per_atom": 0, "magnetic_order": "none"}, "notes_on_the_results": {"notes": ["HSE06's levels were calculated at every k-point. A rough fit to them, from r²SCAN's bands, served only to choose the first of those k-points.", "The bands have a gap of 4.63 eV, against a gap of 3.21 eV in r²SCAN with spin–orbit coupling.", "Within 0.3 eV of their bottom, the conduction bands have minima at Γ (one valley).", "The sums count the calculated bands' states within 1.2 eV of the band edges, with BoltzTraP2's limit on the Fermi function's argument (fd._FD_XMAX) set to 60. For the second set, our script finds the mean squared velocity at each energy in bins of 0.005 meV, on up to eight randomly shifted k-meshes.", "BoltzTraP2 interpolated the bands from 690 k-points that symmetry leaves distinct, and misses further points near the edges by about 1 meV. The crystal's lattice planes lie up to 8.2 Å apart, so each k-point near a band edge was put on a line of 16 across the zone, at right angles to those planes. As a check, the sums were repeated with lines of half as many, and with a Fourier series that is smoother from one line to the next, each time with other random shifts. That changes the given tables of Seebeck coefficients and conductivities by 2% or less, with a coefficient's size taken as at least 86 μV/K and at most 500.", "The remaining notes are on the crystal's structure and ground state.", "Learned potentials relaxed some other structures of this formula and put them higher, and DFT didn't calculate them, so one may still be lower."]}, "run_times": {"this_property": ["r²SCAN single point (15 atoms, 60 k-points): 12 s on 4 vCPUs (AMD EPYC).", "r²SCAN single point (15 atoms, 224 k-points): 12 s on 16 vCPUs (AMD EPYC).", "r²SCAN single point with band energies (15 atoms, 60 k-points, bands at 192 k-points): 10 s on 16 vCPUs (AMD EPYC).", "r²SCAN single point with band energies (15 atoms, 60 k-points, bands at 7 k-points): 11 s on 4 vCPUs (AMD EPYC).", "r²SCAN+SOC single point with band energies, 4 runs (15 atoms, 60 k-points): from 15 s (bands at 10 k-points) to 37 s (bands at 105 k-points) on 16 vCPUs (AMD EPYC), summing to 99 s.", "Gaussian-process model of a hybrid's correction to the bands, 4 runs: 2 to 3 s each on 4 vCPUs (AMD EPYC), summing to 9 s.", "HSE06+SOC single point with band energies, 3 runs (15 atoms, 18 k-points, light settings): from 73 s (bands at 12 k-points) to 95 s (bands at 18 k-points) on 16 vCPUs (AMD EPYC), summing to 4.0 min.", "HSE06+SOC single point with band energies, 6 runs (15 atoms, 18 k-points, light settings): from 9.9 min (bands at 122 k-points) to 36 min (bands at 114 k-points) on 16 vCPUs (Intel Xeon), summing to 99 min.", "BoltzTraP2, band interpolation and Boltzmann transport, 3 runs (15 atoms, 21 bands): from 51 s (346 irreducible k-points) to 66 s (690 irreducible k-points) on 4 vCPUs (AMD EPYC), summing to 2.9 min.", "BoltzTraP2, band interpolation and search for valleys (15 atoms, 21 bands, 200 irreducible k-points): 3 s on 4 vCPUs (AMD EPYC).", "Together these used 28 vCPU-hours."]}}